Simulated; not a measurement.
{"formula": "Ca2BiGaO6", "space_group": "P2_1/c", "property": "point defect", "of": {"defect": "Si on Ga's site"}, "method": {"name": "r²SCAN supercell at one k-point, searched from several starting structures in PBEsol, corrected for its size, and set against HSE06's band edges", "program": "VASP 6.6.1, with our DFT code for the band edges and the permittivity, and pydefect 0.10.1 for the correction"}, "notes": ["Charges from +1 to −1 were calculated, in a supercell of 80 atoms whose images lie 11.0 Å apart. There, at one mean-value k-point, away from Γ, VASP relaxed ten defect structures with PBEsol, and then, with r²SCAN, the best at each charge that the defect held. A relaxation stops, often at its first step in the second functional, once it is predicted to gain under 4 meV more in the first or 8 meV in the second, and that gain is counted. One that runs out of steps may have up to 50 meV left. The size correction (after Kumagai and Oba) uses a static permittivity of 17 to 24 by axis.", "Only the nearest neighbours are listed, so longer bonds may be left out. In such a compound of Bi, HSE06's gap may be too wide as well as too narrow, and the levels' depths err with it. The edges' error also passes into the formation energies of charged states, and of those with a shallow or localised carrier.", "The remaining notes are on the crystal's structure and ground state.", "The gap in r²SCAN is typically 20 to 30% too narrow, by our tests."], "caution": "Some of these results are doubtful; see the notes after them.", "values": {"host_band_gap_eV": 2.75, "stable_charges": [1, 0], "further_charges_may_be_stable": true, "transition_levels": [{"charges": "+1/0", "above_valence_band_eV": 2.72, "below_conduction_band_eV": 0.02, "kind": "shallow donor"}], "formation_energy_with_fermi_level_at_valence_band_top_eV": {"+1": -0.21, "0": 2.51}, "formation_energy_with_fermi_level_in_mid_gap_eV": 1.16, "growth_for_these_energies": {"chemical_potentials_from_elements_at_0_K_eV": {"Si": -9.42, "Ga": -4.91}, "in_equilibrium_with": ["the phases into which the crystal would decompose, in its place", "solid Ca₄Bi₂O₉ (structure by analogy)", "solid Ca₂Bi₂O₇ (structure by analogy)", "solid CaGa₂O₄ from the Materials Project", "solid Bi₂Ga₄O₉ from the Materials Project", "solid Ca₂SiO₄ from the Materials Project"]}}, "structure": {"cell": {"a": 5.487, "b": 5.65, "c": 9.539, "beta": 124.71}, "sites": [["Ca", "4e", 0.2663, 0.0554, 0.7512], ["Bi", "2a", 0, 0, 0], ["Ga", "2d", 0.5, 0, 0.5], ["O", "4e", 0.1553, 0.0369, 0.2575], ["O", "4e", 0.2585, 0.6955, 0.0529], ["O", "4e", 0.3626, 0.2083, 0.0536]], "relaxed_in": "r²SCAN", "starting_structure": "a calculated one from the Alexandria database"}, "ground_state": {"method": "r²SCAN", "program": "our DFT code", "energy_above_hull_meV_per_atom": 8, "magnetic_order": "none"}, "notes_on_the_results": {"notes": ["Aligned by the mean electrostatic potential, HSE06's valence-band top lies 0.78 eV below r²SCAN's, and its conduction-band bottom 0.08 eV above r²SCAN's, whose gap is 1.89 eV with the supercell's settings. These values leave out spin–orbit coupling, which widens the ground state's gap by 0.02 eV. Unless it is said below, a deep level stays put while those edges move, so its depth changes by that edge's shift.", "The level (+1/0) is shallow: no deeper state of its electron was found by a search that began in PBEsol, and a hydrogen-like model with a calculated band mass of 0.62 free-electron masses binds it by roughly 0.023 eV.", "At a charge of +1, it has 6 O at 1.83 Å, where Ga had 6 O at 2.00 Å.", "By these energies the crystal can't form from O₂ at 1000 K and 1 bar (−1.10 eV for O), so, of the growths that its competing phases allow, the one that needs the least of that gas is taken, whether or not it is the best. These energies put the crystal 8 meV per atom above its competing phases of other formulas, which is within the functional's error, so it is taken as level with them, which narrows the chemical potentials' range or fixes them.", "At a charge of −1 the extra electrons spread widely from each of the search's usual starting structures that settled in PBEsol, whose conduction band lies too low. So four distorted starting structures were relaxed again at a k-point where that band lies 0.27 eV higher. None gave a settled structure with those electrons localised in the gap. A DX centre isn't ruled out.", "With the Fermi level less than 0.21 eV above the valence-band top its energy is below zero, so it would form until it had pushed the Fermi level back."], "on_the_method": {"known_error": "Twenty donors' levels were 0.15 eV from measured ones on average, but the seven deeper than 0.1 eV were 0.4 off and the worst 1.4; formation energies were 0.5 eV off for Schottky and Frenkel pairs, nearly all in halides, and a like calculation of neutral oxygen vacancies was 0.8 eV off."}}, "run_times": {"this_property": ["Our DFT code, r²SCAN single point (20 atoms, 36 k-points): 17 s on 4 vCPUs (Intel Xeon).", "Our DFT code, HSE06 single point with band energies (20 atoms, 40 k-points, bands at 3 k-points): 2.1 min on 16 vCPUs (Intel Xeon).", "Our DFT code, r²SCAN single point with band energies (20 atoms, 72 k-points, bands at 4 k-points): 31 s on 4 vCPUs (Intel Xeon).", "Our DFT code, r²SCAN DFPT Γ-point phonons, permittivity and Born charges with their ground state (20 atoms, 75 k-points, further k-points of its own for the field's response): 2.8 min on 16 vCPUs (Intel Xeon).", "pydefect, finite-size charge corrections, 9 runs: 2 s each on 4 vCPUs (AMD EPYC), summing to 18 s.", "Its runs, timed or not, include those on the perfect crystal, and any on an element, but not those behind its hull of competing phases."]}}